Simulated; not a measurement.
{"formula": "PtTe", "space_group": "R-3m", "property": "lattice thermal conductivity", "of": {"temperature_K": 600}, "method": {"name": "the phonons' Boltzmann equation with three-phonon, four-phonon and isotope scattering but none by electrons, and wave-like tunnelling between branches, on forces from r²SCAN+rVV10", "program": "The DFT code, phono3py 4.13 and FourPhonon 1.3, with our own scripts for the force constants", "known_error": "In our test on six metals, against the lattice's part in published calculations that have the electrons' scattering, three came within 15% and three were about 2 to 4 times too high, and four carbides and nitrides that we checked for their high values were 4 to 9 times too high."}, "notes": ["The conductivity is a mean over directions, for the perfect lattice as it is at 0 K, whether or not that survives to this temperature.", "The force constants were fitted to the forces in 108 randomly displaced supercells, without the long-range forces of Born charges, which need a gap.", "Across weak bonds the value is the least sure: in three layered crystals, other random supercells moved it by 11 to 24%, and the ratio of the best direction to the worst by up to 37%.", "The strongest bonds set the cubic forces' share, which says little of a loosely held atom.", "The carriers' medians are weighted by the heat that each mode carries, and that of the free path needn't be the product of the other two. These medians follow whichever modes still carry the heat, so more scattering can raise them.", "The carriers' speed along a direction is only its part that way, and the figures that name no direction are of the mean.", "Branches are counted from the lowest at each wavevector.", "The phonons' mesh has 3,969 wavevectors, and a listed mode's share of the heat is that of all its equivalent wavevectors together. The modes nearest Γ also stand for the longer waves that the mesh misses, so their shares, and those of the lowest frequencies, depend on the mesh.", "Tunnelling between branches is in the conductivity, and is left out of the shares of the heat and of the medians. Tunnelling isn't calculated again for any figure in grains, with one isotope or without four-phonon scattering.", "The grains' walls are taken to scatter every phonon.", "The heat capacity and the diffusivity too are the vibrations' alone.", "The supercells' electrons are smeared by 0.2 eV, which weakens any anomaly that comes from the Fermi surface.", "Wavevectors q are in the reciprocal axes of the conventional cell.", "The values leave out spin–orbit coupling."], "caution": "Some of these results are doubtful; see the notes after them.", "values": {"conductivity_W_per_m_K": 4.2, "conductivity_by_axis_W_per_m_K": {"a": 5.5, "b": 5.5, "c": 1.6}, "isotopically_pure_conductivity_W_per_m_K": 4.2, "conductivity_in_100_nm_grains_W_per_m_K": 2.9, "lattice_thermal_diffusivity_mm2_per_s": 2.4, "isochoric_heat_capacity_MJ_per_m3_K": 1.79, "heat_carriers": {"median_free_path_nm": 36, "median_speed_km_per_s": 1.6, "median_lifetime_ps": 22, "percent_of_heat_capacity_that_carries_half_the_heat": 2.7}, "heat_carriers_along_the_best_direction": {"median_speed_km_per_s": 1.3, "median_lifetime_ps": 20, "percent_of_heat_capacity_that_carries_half_the_heat": 1.8}, "heat_carriers_along_the_worst_direction": {"median_speed_km_per_s": 0.85, "median_lifetime_ps": 44, "percent_of_heat_capacity_that_carries_half_the_heat": 0.38}, "frequency_below_which_heat_is_carried_cm-1": {"50%": 37, "90%": 67}, "percent_of_heat_by_frequency_cm-1": {"0 to 10": 3, "10 to 20": 17, "20 to 30": 16, "30 to 40": 20, "40 to 50": 17, "50 to 60": 11, "60 to 70": 6, "70 to 80": 3, "80 to 90": 0, "90 to 100": 2, "over 100": 3}, "percent_of_heat_by_branch": {"1": 33, "2": 32, "3": 29, "4": 1, "5": 1, "6": 1, "7 to 12": 2}, "modes_that_carry_the_most_heat": [{"branch": 3, "at": "q = (1/21, 0, 0)", "equivalent_wavevectors": 6, "frequency_cm-1": 16, "speed_km_per_s": 3.4, "lifetime_ps": 88, "percent_of_heat": 2.9}, {"branch": 3, "at": "q = (0, 1/21, 1/3)", "equivalent_wavevectors": 6, "frequency_cm-1": 19, "speed_km_per_s": 2.6, "lifetime_ps": 97, "percent_of_heat": 1.9}, {"branch": 2, "at": "q = (1/21, 0, 1/3)", "equivalent_wavevectors": 6, "frequency_cm-1": 10, "speed_km_per_s": 1.4, "lifetime_ps": 320, "percent_of_heat": 1.8}, {"branch": 3, "at": "q = (1/21, 1/21, 1/3)", "equivalent_wavevectors": 12, "frequency_cm-1": 29, "speed_km_per_s": 2.8, "lifetime_ps": 45, "percent_of_heat": 1.5}, {"branch": 3, "at": "q = (1/21, 1/21, 0)", "equivalent_wavevectors": 6, "frequency_cm-1": 27, "speed_km_per_s": 3.2, "lifetime_ps": 60, "percent_of_heat": 1.4}, {"branch": 2, "at": "q = (1/21, 0, 0)", "equivalent_wavevectors": 6, "frequency_cm-1": 9, "speed_km_per_s": 1.9, "lifetime_ps": 110, "percent_of_heat": 1.1}, {"branch": 3, "at": "q = (0, 2/21, 1/3)", "equivalent_wavevectors": 6, "frequency_cm-1": 31, "speed_km_per_s": 2.9, "lifetime_ps": 59, "percent_of_heat": 1.0}, {"branch": 3, "at": "q = (1/21, 0, 1/3)", "equivalent_wavevectors": 6, "frequency_cm-1": 22, "speed_km_per_s": 2.9, "lifetime_ps": 39, "percent_of_heat": 1.0}], "heat_capacity_weighted_anharmonic_linewidth_percent_of_frequency": 1.5, "cubic_forces_at_classical_thermal_displacements_percent_of_harmonic": 29, "four_phonon_percent_of_heat_carrying_phonons_scattering": 13, "tunnelling_percent_of_conductivity": 2}, "structure": {"cell": {"a": 3.964, "c": 20.212}, "sites": [["Pt", "6c", 0, 0, 0.1301], ["Te", "6c", 0, 0, 0.4024]], "relaxed_in": "r²SCAN+rVV10", "starting_structure": "a measured one from the Crystallography Open Database"}, "ground_state": {"method": "r²SCAN+rVV10", "program": "dft", "energy_above_hull_meV_per_atom": 0, "magnetic_order": "none"}, "notes_on_the_results": {"notes": ["Its phonons live so long that scattering by electrons, which is left out, may well dominate. So the conductivity may be several times too high, and fall too fast with temperature.", "In r²SCAN+rVV10 the crystal has no gap, or one of under 0.1 eV. Heat that electrons carry, which is most of a good metal's, is left out, and so is their scattering of phonons. In our test, InAs, InSb and black phosphorus, whose calculated gaps are under 0.1 eV, came within 13% of their measured conductivities. Cu, TiC and θ-TaN came within 15% of the lattice's part in published calculations that have that scattering, but W was 4 times as high. Al was about 2 to 3.5 times as high as published even without it. TiN, HfN, TaC and NbC, which were checked for their high values, were 4 to 9 times as high as published lattice parts.", "The conductivity would be 19% higher without four-phonon scattering, and 6% lower in the relaxation-time approximation.", "Our own correction for the longest sound waves, which phono3py's mesh samples poorly, gives 6% of the conductivity.", "A separate calculation of its harmonic spectrum, by frozen waves, found no imaginary mode at its own wavevectors.", "The remaining notes are on the crystal's structure and ground state.", "Learned potentials relaxed some other structures of this formula and put them higher, and DFT didn't calculate them, so one may still be lower."]}, "run_times": {"this_property": ["Drawing of randomly displaced supercells: 1 s on 4 vCPUs (AMD EPYC).", "r²SCAN+rVV10 single point, 108 runs: from 9 s (16 atoms, 48 k-points) to 57 s (32 atoms, 75 k-points) on 16 vCPUs (AMD EPYC), summing to 36 min.", "r²SCAN+rVV10 single point, 4 runs (16 atoms, 3×3×3 k-mesh): 11 to 12 s each on 4 vCPUs (AMD EPYC), summing to 47 s.", "phono3py and FourPhonon, phonon Boltzmann transport with three-phonon scattering and randomly sampled four-phonon processes, after a fit of force constants to given forces (4 atoms, 3,969 three-phonon q-points): 3.7 min on 16 vCPUs (Intel Xeon).", "Together these used 11 vCPU-hours."]}}